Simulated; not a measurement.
{"material": "Ni₂In₃ on InP(001)", "family": "metallic compounds on III–V and II–VI semiconductors", "design": {"semiconductor": "InP", "face": "(001)", "contact": "Ni2In3"}, "name": "Ni₂In₃ on InP(001)", "semiconductor": "InP", "semiconductor_face": "(001)", "contact": "Ni2In3", "contact_structure": "relaxed from COD 1538148", "contact_space_group": "P-3m1", "spin": "none, so any magnetic order is left out", "terminating_element": null, "segregated_element": null, "method": "Periodic cells of alternating semiconductor and contact, each with two interfaces and its own orientation of the contact, which takes the strain. The learned potential PET-MAD chose each cell's endings and arrangement. Our DFT code then relaxed all but the semiconductor's middle in r²SCAN (PAW, 480 eV). A barrier joins r²SCAN's Fermi level to the bulk's HSE06 band edges through the electrostatic potential in that middle, with spin–orbit coupling in the valence edge. It and the interface energy are means of the cell's two interfaces. The interface energy is against the bulk semiconductor and the strained contact, whose strain energy is the learned potential's, at the chemical potentials given, which are in the middle of any range that is left free, and against the pure element for any added atoms. That with no reservoir has each cell at the potentials that favour it least, of those that the two crystals allow. A relaxation has settled once its forces are under 0.12 eV/Å and the next step promises under 0.03 eV, or once they are under 0.35 eV/Å and two steps have gained under 0.03 eV.", "check_against_measurements": {"summary": "This method failed its comparison with measurements on such contacts. Against 47 published barriers of cleanly laid contacts on III–V crystals, nearly all pure metals and two on an antimony-covered face, it was 0.30 eV off (root mean square), and 0.19 eV too low on average. The difference between two contacts on one crystal was 0.22 eV off, which is worse than the 0.17 eV of predicting none, though the difference between two semiconductors under one metal did beat that. These compounds, the ordered alloys and interface energies are unchecked. So these values are this method's, and aren't known to be a real contact's.", "properties": {}}, "notes": ["every interface is clean and at 0 K; the search lets the outer 3 to 4 Å of each crystal mix, which for a reactive metal can take up most or all of the contact, as that may be only 11 Å thick", "the search is short and can miss the lowest arrangement, and the barriers have no image lowering or band bending", "the k-mesh is shifted to leave out the zone's centre, so states at a band's very edge aren't sampled; a negative barrier means that the Fermi level lies in the band, and its size is rough", "VASP supplied the band edges' small steps from the k-mesh to the true extrema, and the spin–orbit shift"], "electron_barrier_eV": 0.42, "hole_barrier_eV": 0.92, "hse06_band_gap_eV": 1.34, "interface_energy_J_per_m2": 0.82, "interface_energy_with_no_reservoir_J_per_m2": 0.85, "values_are": "means over the cells", "cells_without_a_result": 0, "barrier_standard_error_eV": 0.1, "barrier_standard_error_is": "from the 0.14 eV by which such a contact's cells usually scatter", "chemical_potentials_against_the_elements_eV": {"In": -0.19, "P": -0.57, "Ni": -0.28}, "cells": [{"contact_face": "(01-11)", "contact_strains_percent": [1.5, 0.3], "area_angstrom2": 87.1, "formula": "In73Ni22P42", "electron_barrier_eV": 0.48, "hole_barrier_eV": 0.86, "interface_energy_J_per_m2": 0.86, "k_mesh": [4, 4, 1], "largest_force_eV_per_angstrom": 0.05, "relaxation_settled": true, "thickest_mixed_layer_angstrom": 0.0, "contact_atoms": 55, "contact_atoms_over_3.6_angstrom_from_the_semiconductors": 32, "structure_from_the_learned_potential": {"lattice_angstrom": [[4.174, 8.349, 0.0], [-8.349, 4.174, 0.0], [-3.106, -1.068, 35.624]], "species": ["Ni", "Ni", "Ni", "In", "In", "In", "Ni", "Ni", "Ni", "In", "In", "In", "Ni", "In", "In", "Ni", "In", "P", "P", "P", "In", "In", "In", "In", "In", "P", "P", "P", "P", "P", "In", "In", "In", "In", "In", "P", "P", "P", "P", "P", "In", "In", "In", "In", "In", "P", "P", "P", "P", "P", "In", "In", "In", "In", "In", "P", "P", "P", "P", "P", "In", "In", "In", "In", "In", "P", "P", "P", "P", "P", "In", "In", "In", "In", "In", "P", "P", "P", "P", "P", "In", "In", "In", "In", "In", "P", "P", "P", "P", "P", "In", "In", "In", "In", "In", "P", "P", "P", "P", "Ni", "Ni", "In", "In", "In", "In", "In", "In", "Ni", "Ni", "Ni", "In", "In", "In", "Ni", "Ni", "Ni", "In", "In", "In", "In", "In", "In", "Ni", "Ni", "Ni", "In", "In", "In", "Ni", "Ni", "Ni", "In", "In", "In", "In", "In", "In"], "cartesian_positions_angstrom": [[-3.799, 9.039, -15.11], [0.369, 3.52, -15.086], [-3.742, 2.078, -15.041], [-2.118, 11.015, -14.653], [2.06, 5.456, -14.571], [-2.137, 4.07, -14.482], [3.655, 7.577, -14.04], [-0.44, 6.047, -13.997], [-4.666, 4.73, -13.895], [-7.156, 5.606, -13.79], [-2.999, 6.953, -13.66], [1.016, 8.152, -13.649], [-1.576, 1.661, -12.924], [-4.036, 9.613, -12.438], [-4.118, 2.653, -12.386], [-6.705, 3.581, -12.316], [0.078, 3.713, -12.317], [3.705, 8.285, -11.967], [-4.192, 5.565, -11.825], [-0.063, 6.251, -11.79], [-6.298, 6.352, -10.53], [2.204, 6.3, -10.455], [-2.132, 2.025, -10.388], [-2.132, 6.143, -10.29], [-2.024, 10.419, -10.305], [-2.102, 8.315, -8.878], [-6.214, 8.376, -8.897], [-6.301, 4.245, -8.909], [2.053, 8.335, -8.849], [-2.05, 4.073, -8.809], [-0.013, 8.335, -7.365], [-4.209, 4.176, -7.404], [-4.185, 8.364, -7.371], [-0.01, 0.014, -7.398], [0.062, 4.157, -7.383], [-4.187, 2.089, -5.914], [-4.169, 6.262, -5.915], [-4.174, 10.452, -5.907], [0.009, 2.08, -5.897], [0.001, 6.244, -5.905], [2.087, 6.262, -4.428], [-2.087, 2.087, -4.428], [-2.087, 6.262, -4.428], [-2.087, 10.436, -4.428], [-6.262, 6.262, -4.428], [2.087, 8.349, -2.952], [-2.087, 4.174, -2.952], [-2.087, 8.349, -2.952], [-6.262, 4.174, -2.952], [2.087, 4.174, -2.952], [-4.174, 8.349, -1.476], [0.0, 0.0, -1.476], [0.0, 4.174, -1.476], [0.0, 8.349, -1.476], [-4.174, 4.174, -1.476], [-4.174, 10.436, 0.0], [0.0, 2.087, 0.0], [0.0, 6.262, 0.0], [-4.174, 2.087, 0.0], [-4.174, 6.262, 0.0], [-2.087, 6.262, 1.476], [-2.087, 10.436, 1.476], [-6.262, 6.262, 1.476], [2.087, 6.262, 1.476], [-2.087, 2.087, 1.476], [-2.087, 8.349, 2.952], [-6.262, 4.174, 2.952], [2.087, 4.174, 2.952], [2.087, 8.349, 2.952], [-2.087, 4.174, 2.952], [0.0, 4.174, 4.428], [0.0, 8.349, 4.428], [-4.174, 4.174, 4.428], [-4.174, 8.349, 4.428], [0.0, 0.0, 4.428], [-0.063, 6.262, 5.908], [-4.124, 2.088, 5.894], [-4.135, 6.27, 5.925], [-4.163, 10.422, 5.911], [-0.026, 2.088, 5.888], [-6.273, 6.286, 7.312], [2.047, 6.25, 7.323], [-2.068, 2.129, 7.43], [-2.094, 6.276, 7.501], [-2.033, 10.376, 7.341], [-6.232, 4.16, 8.702], [1.964, 4.172, 8.794], [2.022, 8.327, 8.807], [-2.015, 4.166, 9.005], [-2.028, 8.411, 9.0], [-4.14, 12.449, 10.126], [-4.308, 8.457, 10.232], [-4.228, 4.216, 10.283], [0.091, 8.008, 10.518], [0.077, 4.398, 10.61], [-4.054, 6.382, 11.63], [-0.119, 1.924, 11.689], [-5.098, 10.4, 11.865], [-5.337, 2.805, 12.244], [0.964, 6.316, 12.282], [-3.347, 11.591, 12.56], [-1.724, 6.764, 12.724], [2.073, 8.811, 12.864], [-6.221, 5.754, 12.891], [-2.774, 9.47, 13.806], [1.232, 4.263, 13.928], [-2.908, 3.029, 13.973], [2.993, 6.404, 14.067], [-5.493, 3.641, 14.295], [-1.247, 5.061, 14.56], [0.478, 7.042, 14.926], [-3.792, 5.659, 14.925], [-7.989, 4.178, 14.982], [-2.074, 7.594, 15.415], [-6.283, 6.263, 15.468], [2.025, 9.076, 15.518], [-0.576, 2.946, 15.876], [-4.778, 8.576, 15.833], [-0.592, 9.944, 15.881], [-1.479, 5.667, 17.107], [2.718, 7.045, 17.052], [-5.652, 4.248, 17.023], [-4.094, 6.564, 17.397], [0.104, 7.924, 17.374], [0.089, 0.954, 17.402], [-6.607, 7.164, 17.947], [-2.437, 8.559, 17.94], [-2.436, 1.596, 18.004], [-0.764, 3.573, 18.537], [-4.94, 9.132, 18.52], [-0.791, 10.543, 18.555], [-3.424, 4.429, 18.95], [0.788, 5.834, 18.948], [-3.348, 11.397, 18.988], [-4.264, 7.1, 20.033], [-0.138, 8.496, 20.001], [-0.026, 1.557, 20.02]]}, "structure_relaxed_in_r2scan": {"lattice_angstrom": [[4.174, 8.349, 0.0], [-8.349, 4.174, 0.0], [-3.109, -1.103, 35.656]], "species": ["Ni", "Ni", "Ni", "In", "In", "In", "Ni", "Ni", "Ni", "In", "In", "In", "Ni", "In", "In", "Ni", "In", "P", "P", "P", "In", "In", "In", "In", "In", "P", "P", "P", "P", "P", "In", "In", "In", "In", "In", "P", "P", "P", "P", "P", "In", "In", "In", "In", "In", "P", "P", "P", "P", "P", "In", "In", "In", "In", "In", "P", "P", "P", "P", "P", "In", "In", "In", "In", "In", "P", "P", "P", "P", "P", "In", "In", "In", "In", "In", "P", "P", "P", "P", "P", "In", "In", "In", "In", "In", "P", "P", "P", "P", "P", "In", "In", "In", "In", "In", "P", "P", "P", "P", "Ni", "Ni", "In", "In", "In", "In", "In", "In", "Ni", "Ni", "Ni", "In", "In", "In", "Ni", "Ni", "Ni", "In", "In", "In", "In", "In", "In", "Ni", "Ni", "Ni", "In", "In", "In", "Ni", "Ni", "Ni", "In", "In", "In", "In", "In", "In"], "cartesian_positions_angstrom": [[-3.798, 9.061, -15.165], [0.375, 3.525, -15.129], [-3.722, 2.105, -15.063], [-2.111, 11.021, -14.66], [2.052, 5.47, -14.571], [-2.117, 4.089, -14.468], [3.659, 7.621, -14.071], [-0.456, 6.104, -14.027], [-4.656, 4.75, -13.898], [-7.153, 5.611, -13.794], [-2.99, 6.982, -13.647], [1.014, 8.163, -13.677], [-1.593, 1.642, -12.918], [-4.057, 9.608, -12.436], [-4.117, 2.681, -12.363], [-6.718, 3.573, -12.34], [0.11, 3.674, -12.317], [3.678, 8.242, -11.968], [-4.17, 5.565, -11.824], [-0.06, 6.188, -11.805], [-6.29, 6.326, -10.522], [2.201, 6.3, -10.444], [-2.125, 2.015, -10.373], [-2.111, 6.137, -10.286], [-2.061, 10.43, -10.305], [-2.098, 8.313, -8.887], [-6.223, 8.37, -8.897], [-6.297, 4.244, -8.889], [2.049, 8.326, -8.833], [-2.053, 4.072, -8.804], [-0.022, 8.332, -7.361], [-4.205, 4.176, -7.391], [-4.184, 8.363, -7.38], [-0.012, 0.011, -7.382], [0.065, 4.152, -7.38], [-4.19, 2.086, -5.907], [-4.168, 6.267, -5.911], [-4.172, 10.446, -5.903], [0.005, 2.082, -5.89], [-0.0, 6.241, -5.902], [2.087, 6.262, -4.428], [-2.087, 2.087, -4.428], [-2.087, 6.262, -4.428], [-2.087, 10.436, -4.428], [-6.262, 6.262, -4.428], [2.087, 8.349, -2.952], [-2.087, 4.174, -2.952], [-2.087, 8.349, -2.952], [-6.262, 4.174, -2.952], [2.087, 4.174, -2.952], [-4.174, 8.349, -1.476], [0.0, 0.0, -1.476], [0.0, 4.174, -1.476], [0.0, 8.349, -1.476], [-4.174, 4.174, -1.476], [-4.174, 10.436, 0.0], [0.0, 2.087, 0.0], [0.0, 6.262, 0.0], [-4.174, 2.087, 0.0], [-4.174, 6.262, 0.0], [-2.087, 6.262, 1.476], [-2.087, 10.436, 1.476], [-6.262, 6.262, 1.476], [2.087, 6.262, 1.476], [-2.087, 2.087, 1.476], [-2.087, 8.349, 2.952], [-6.262, 4.174, 2.952], [2.087, 4.174, 2.952], [2.087, 8.349, 2.952], [-2.087, 4.174, 2.952], [0.0, 4.174, 4.428], [0.0, 8.349, 4.428], [-4.174, 4.174, 4.428], [-4.174, 8.349, 4.428], [0.0, 0.0, 4.428], [-0.069, 6.264, 5.909], [-4.121, 2.091, 5.89], [-4.14, 6.268, 5.921], [-4.163, 10.425, 5.906], [-0.026, 2.09, 5.886], [-6.275, 6.283, 7.309], [2.047, 6.246, 7.315], [-2.066, 2.139, 7.427], [-2.108, 6.268, 7.504], [-2.026, 10.381, 7.329], [-6.235, 4.159, 8.704], [1.971, 4.171, 8.789], [2.038, 8.332, 8.794], [-2.015, 4.164, 9.01], [-2.021, 8.419, 8.985], [-4.138, 12.434, 10.137], [-4.297, 8.485, 10.213], [-4.234, 4.216, 10.279], [0.102, 7.954, 10.467], [0.103, 4.4, 10.62], [-4.054, 6.407, 11.597], [-0.105, 1.936, 11.674], [-5.08, 10.398, 11.84], [-5.309, 2.838, 12.279], [0.969, 6.344, 12.272], [-3.337, 11.58, 12.59], [-1.726, 6.66, 12.71], [2.142, 8.795, 12.898], [-6.21, 5.744, 12.904], [-2.752, 9.5, 13.842], [1.236, 4.29, 13.961], [-2.918, 3.029, 13.977], [2.985, 6.384, 14.058], [-5.508, 3.667, 14.356], [-1.268, 5.063, 14.604], [0.46, 7.069, 14.9], [-3.809, 5.665, 14.939], [-8.001, 4.198, 14.992], [-2.084, 7.599, 15.429], [-6.301, 6.309, 15.485], [1.992, 9.127, 15.542], [-0.575, 2.963, 15.893], [-4.76, 8.576, 15.837], [-0.602, 9.967, 15.901], [-1.454, 5.664, 17.122], [2.712, 7.027, 17.034], [-5.656, 4.256, 17.041], [-4.102, 6.56, 17.402], [0.105, 7.932, 17.334], [0.074, 0.964, 17.409], [-6.607, 7.166, 17.95], [-2.433, 8.546, 17.961], [-2.434, 1.588, 18.028], [-0.751, 3.562, 18.571], [-4.934, 9.122, 18.533], [-0.796, 10.525, 18.606], [-3.416, 4.436, 18.966], [0.794, 5.854, 18.969], [-3.356, 11.4, 19.001], [-4.271, 7.093, 20.038], [-0.112, 8.486, 20.008], [-0.013, 1.549, 20.053]]}}, {"contact_face": "(01-11)", "contact_strains_percent": [-3.8, -4.8], "area_angstrom2": 104.6, "formula": "In97Ni28P54", "electron_barrier_eV": 0.35, "hole_barrier_eV": 0.98, "interface_energy_J_per_m2": 0.78, "rough_electron_barriers_at_the_semiconductors_upper_and_lower_faces_from_the_field_in_its_middle_eV": [0.24, 0.47], "k_mesh": [4, 2, 1], "largest_force_eV_per_angstrom": 0.039, "relaxation_settled": true, "thickest_mixed_layer_angstrom": 0.0, "contact_atoms": 71, "contact_atoms_over_3.6_angstrom_from_the_semiconductors": 48, "structure_from_the_learned_potential": {"lattice_angstrom": [[8.349, 0.0, 0.0], [0.0, 12.523, 0.0], [-1.992, 1.54, 38.992]], "species": ["In", "In", "In", "In", "Ni", "Ni", "Ni", "Ni", "In", "In", "In", "In", "Ni", "Ni", "Ni", "Ni", "In", "In", "In", "In", "In", "In", "In", "In", "In", "In", "In", "In", "In", "P", "P", "P", "P", "P", "P", "In", "In", "In", "In", "In", "In", "P", "P", "P", "P", "P", "P", "In", "In", "In", "In", "In", "In", "P", "P", "P", "P", "P", "P", "In", "In", "In", "In", "In", "In", "P", "P", "P", "P", "P", "P", "In", "In", "In", "In", "In", "In", "P", "P", "P", "P", "P", "P", "In", "In", "In", "In", "In", "In", "P", "P", "P", "P", "P", "P", "In", "In", "In", "In", "In", "In", "P", "P", "P", "P", "P", "P", "In", "In", "In", "In", "In", "In", "P", "P", "P", "P", "P", "P", "In", "In", "In", "In", "In", "In", "P", "P", "P", "P", "P", "P", "In", "Ni", "Ni", "Ni", "Ni", "In", "In", "In", "Ni", "In", "Ni", "In", "In", "In", "Ni", "Ni", "In", "In", "In", "In", "Ni", "Ni", "Ni", "Ni", "In", "In", "In", "In", "In", "In", "In", "In", "Ni", "Ni", "Ni", "Ni", "In", "In", "In", "In", "Ni", "Ni", "Ni", "Ni", "In", "In", "In", "In"], "cartesian_positions_angstrom": [[6.259, 8.435, -18.207], [2.072, 8.42, -18.1], [8.347, 2.143, -17.81], [4.16, 2.174, -17.82], [8.34, 6.812, -17.744], [4.173, 6.817, -17.739], [6.25, 0.584, -17.598], [2.086, 0.58, -17.604], [4.153, 11.696, -17.02], [0.006, 11.698, -17.047], [6.257, 5.724, -16.733], [2.084, 5.73, -16.729], [6.258, 10.431, -16.675], [2.076, 10.401, -16.535], [4.169, 4.299, -16.281], [8.346, 4.289, -16.288], [8.212, 8.76, -16.001], [4.295, 8.763, -16.0], [2.086, 2.823, -15.689], [6.252, 2.789, -15.702], [6.26, 12.437, -15.008], [2.068, 0.01, -14.958], [2.074, 9.495, -14.107], [4.209, 4.122, -13.697], [8.32, 4.115, -13.701], [7.714, 8.342, -13.174], [4.777, 8.354, -13.17], [8.286, 0.02, -13.048], [4.21, 0.023, -13.058], [8.32, 6.127, -11.994], [4.194, 6.132, -11.991], [4.181, 2.245, -11.844], [8.343, 2.245, -11.842], [8.332, 10.397, -11.675], [4.206, 10.409, -11.666], [2.081, 6.222, -10.501], [6.257, 6.146, -10.425], [6.26, 2.161, -10.347], [2.087, 2.154, -10.36], [2.092, 10.398, -10.234], [6.269, 10.462, -10.168], [2.088, 8.248, -8.888], [6.264, 8.252, -8.893], [2.088, 0.045, -8.872], [2.086, 4.22, -8.876], [6.265, 0.085, -8.821], [6.26, 4.183, -8.811], [4.162, 12.544, -7.368], [4.155, 4.191, -7.376], [4.18, 8.309, -7.404], [0.014, 12.545, -7.366], [0.016, 4.191, -7.376], [-0.004, 8.309, -7.403], [4.169, 2.101, -5.899], [4.174, 6.259, -5.889], [4.174, 10.42, -5.933], [0.007, 2.102, -5.898], [0.002, 6.259, -5.889], [0.003, 10.42, -5.933], [6.262, 10.436, -4.428], [6.262, 2.087, -4.428], [6.262, 6.262, -4.428], [2.087, 10.436, -4.428], [2.087, 2.087, -4.428], [2.087, 6.262, -4.428], [6.262, 0.0, -2.952], [6.262, 4.174, -2.952], [6.262, 8.349, -2.952], [2.087, 0.0, -2.952], [2.087, 4.174, -2.952], [2.087, 8.349, -2.952], [0.0, 8.349, -1.476], [0.0, 12.524, -1.476], [0.0, 4.174, -1.476], [4.174, 8.349, -1.476], [4.174, 12.524, -1.476], [4.174, 4.174, -1.476], [0.0, 10.436, 0.0], [0.0, 2.087, 0.0], [0.0, 6.262, 0.0], [4.174, 10.436, 0.0], [4.174, 2.087, 0.0], [4.174, 6.262, 0.0], [2.087, 6.262, 1.476], [2.087, 10.436, 1.476], [2.087, 2.087, 1.476], [6.262, 6.262, 1.476], [6.262, 10.436, 1.476], [6.262, 2.087, 1.476], [2.087, 8.349, 2.952], [2.087, 0.0, 2.952], [2.087, 4.174, 2.952], [6.262, 8.349, 2.952], [6.262, 0.0, 2.952], [6.262, 4.174, 2.952], [4.174, 4.174, 4.428], [4.174, 8.349, 4.428], [4.174, 12.524, 4.428], [0.0, 4.174, 4.428], [0.0, 8.349, 4.428], [0.0, 0.0, 4.428], [4.18, 6.265, 5.919], [4.196, 10.416, 5.905], [4.169, 2.1, 5.902], [-0.012, 6.265, 5.919], [0.002, 10.42, 5.924], [-0.007, 2.098, 5.906], [6.252, 2.132, 7.366], [6.257, 6.282, 7.412], [6.261, 10.372, 7.404], [2.08, 2.154, 7.365], [2.082, 6.282, 7.377], [2.111, 10.362, 7.365], [2.114, 12.519, 8.729], [6.25, 0.011, 8.786], [2.039, 4.221, 8.875], [6.224, 4.189, 8.899], [2.105, 8.318, 8.922], [6.272, 8.322, 8.962], [0.032, 12.42, 10.153], [4.153, 12.48, 10.228], [4.121, 4.233, 10.342], [8.296, 4.243, 10.392], [4.164, 8.261, 10.462], [0.036, 8.285, 10.453], [0.255, 1.99, 11.657], [3.926, 2.114, 11.825], [0.052, 10.47, 11.798], [4.186, 10.464, 11.803], [0.066, 6.267, 12.112], [4.274, 6.221, 12.184], [6.296, 1.378, 12.647], [2.188, 6.219, 12.931], [6.344, 6.099, 12.899], [2.062, 1.616, 12.899], [3.852, 4.129, 13.007], [2.123, 11.333, 13.103], [6.296, 10.831, 13.26], [1.219, 3.991, 13.547], [0.093, 6.37, 14.44], [2.15, 8.34, 14.214], [4.281, 6.435, 14.422], [6.368, 8.096, 14.383], [4.097, 1.916, 14.628], [0.112, 1.663, 14.717], [6.315, 0.262, 14.978], [2.166, 0.223, 15.173], [6.323, 5.034, 15.287], [4.257, 11.47, 15.575], [0.062, 11.393, 15.583], [2.277, 5.498, 15.709], [6.326, 10.071, 16.067], [2.176, 10.111, 16.117], [0.147, 3.924, 16.144], [4.262, 3.897, 16.302], [0.121, 8.431, 16.435], [2.169, 2.29, 16.768], [4.215, 8.439, 16.404], [6.326, 2.266, 16.646], [0.029, 5.919, 17.754], [2.156, 12.135, 17.79], [4.354, 5.941, 17.805], [6.354, 12.128, 17.744], [2.182, 4.402, 18.13], [4.265, 10.509, 18.049], [6.36, 4.338, 18.081], [0.078, 10.505, 18.088], [4.263, 3.1, 18.912], [6.347, 9.119, 18.627], [0.092, 3.093, 18.878], [2.176, 9.141, 18.658], [0.086, 7.886, 19.41], [2.169, 1.71, 19.489], [4.271, 7.871, 19.425], [6.359, 1.711, 19.427], [2.166, 6.265, 19.895], [4.267, 0.11, 19.699], [6.375, 6.235, 19.93], [0.075, 0.075, 19.746]]}, "structure_relaxed_in_r2scan": {"lattice_angstrom": [[8.349, 0.0, 0.0], [0.0, 12.523, 0.0], [-1.992, 1.559, 39.033]], "species": ["In", "In", "In", "In", "Ni", "Ni", "Ni", "Ni", "In", "In", "In", "In", "Ni", "Ni", "Ni", "Ni", "In", "In", "In", "In", "In", "In", "In", "In", "In", "In", "In", "In", "In", "P", "P", "P", "P", "P", "P", "In", "In", "In", "In", "In", "In", "P", "P", "P", "P", "P", "P", "In", "In", "In", "In", "In", "In", "P", "P", "P", "P", "P", "P", "In", "In", "In", "In", "In", "In", "P", "P", "P", "P", "P", "P", "In", "In", "In", "In", "In", "In", "P", "P", "P", "P", "P", "P", "In", "In", "In", "In", "In", "In", "P", "P", "P", "P", "P", "P", "In", "In", "In", "In", "In", "In", "P", "P", "P", "P", "P", "P", "In", "In", "In", "In", "In", "In", "P", "P", "P", "P", "P", "P", "In", "In", "In", "In", "In", "In", "P", "P", "P", "P", "P", "P", "In", "Ni", "Ni", "Ni", "Ni", "In", "In", "In", "Ni", "In", "Ni", "In", "In", "In", "Ni", "Ni", "In", "In", "In", "In", "Ni", "Ni", "Ni", "Ni", "In", "In", "In", "In", "In", "In", "In", "In", "Ni", "Ni", "Ni", "Ni", "In", "In", "In", "In", "Ni", "Ni", "Ni", "Ni", "In", "In", "In", "In"], "cartesian_positions_angstrom": [[6.26, 8.429, -18.247], [2.078, 8.412, -18.121], [8.344, 2.147, -17.804], [4.166, 2.178, -17.821], [8.339, 6.814, -17.768], [4.174, 6.813, -17.768], [6.251, 0.59, -17.619], [2.086, 0.578, -17.602], [4.155, 11.687, -17.057], [0.006, 11.685, -17.081], [6.255, 5.696, -16.781], [2.086, 5.723, -16.75], [6.256, 10.442, -16.718], [2.079, 10.407, -16.559], [4.166, 4.299, -16.272], [8.352, 4.293, -16.279], [8.204, 8.802, -16.06], [4.306, 8.799, -16.066], [2.088, 2.786, -15.723], [6.254, 2.762, -15.71], [6.262, 12.405, -15.011], [2.075, -0.023, -14.959], [2.08, 9.43, -14.171], [4.208, 4.128, -13.684], [8.308, 4.115, -13.686], [7.738, 8.329, -13.202], [4.774, 8.335, -13.204], [8.294, 0.053, -13.032], [4.219, 0.059, -13.038], [8.325, 6.135, -11.972], [4.193, 6.143, -11.968], [4.178, 2.26, -11.804], [8.343, 2.255, -11.802], [8.326, 10.404, -11.692], [4.199, 10.411, -11.695], [2.084, 6.231, -10.486], [6.26, 6.144, -10.423], [6.26, 2.162, -10.321], [2.087, 2.156, -10.33], [2.088, 10.405, -10.246], [6.262, 10.463, -10.179], [2.087, 8.263, -8.884], [6.262, 8.258, -8.896], [2.088, 0.037, -8.864], [2.086, 4.23, -8.857], [6.262, 0.077, -8.815], [6.26, 4.191, -8.796], [4.161, 12.543, -7.366], [4.155, 4.192, -7.371], [4.181, 8.314, -7.406], [0.014, 12.543, -7.366], [0.017, 4.192, -7.371], [-0.006, 8.315, -7.406], [4.169, 2.102, -5.893], [4.173, 6.264, -5.885], [4.173, 10.422, -5.926], [0.005, 2.102, -5.892], [0.001, 6.265, -5.885], [0.001, 10.422, -5.926], [6.262, 10.436, -4.428], [6.262, 2.087, -4.428], [6.262, 6.262, -4.428], [2.087, 10.436, -4.428], [2.087, 2.087, -4.428], [2.087, 6.262, -4.428], [6.262, 0.0, -2.952], [6.262, 4.174, -2.952], [6.262, 8.349, -2.952], [2.087, 0.0, -2.952], [2.087, 4.174, -2.952], [2.087, 8.349, -2.952], [0.0, 8.349, -1.476], [0.0, 12.524, -1.476], [0.0, 4.174, -1.476], [4.174, 8.349, -1.476], [4.174, 12.524, -1.476], [4.174, 4.174, -1.476], [0.0, 10.436, 0.0], [0.0, 2.087, 0.0], [0.0, 6.262, 0.0], [4.174, 10.436, 0.0], [4.174, 2.087, 0.0], [4.174, 6.262, 0.0], [2.087, 6.262, 1.476], [2.087, 10.436, 1.476], [2.087, 2.087, 1.476], [6.262, 6.262, 1.476], [6.262, 10.436, 1.476], [6.262, 2.087, 1.476], [2.087, 8.349, 2.952], [2.087, 0.0, 2.952], [2.087, 4.174, 2.952], [6.262, 8.349, 2.952], [6.262, 0.0, 2.952], [6.262, 4.174, 2.952], [4.174, 4.174, 4.428], [4.174, 8.349, 4.428], [4.174, 12.524, 4.428], [0.0, 4.174, 4.428], [0.0, 8.349, 4.428], [0.0, 0.0, 4.428], [4.178, 6.267, 5.91], [4.194, 10.421, 5.905], [4.168, 2.098, 5.903], [-0.011, 6.267, 5.91], [0.002, 10.424, 5.922], [-0.003, 2.097, 5.906], [6.255, 2.13, 7.37], [6.257, 6.296, 7.405], [6.263, 10.378, 7.413], [2.083, 2.147, 7.378], [2.084, 6.289, 7.376], [2.11, 10.366, 7.375], [2.122, 12.515, 8.749], [6.259, 0.016, 8.797], [2.033, 4.23, 8.873], [6.224, 4.203, 8.884], [2.108, 8.32, 8.927], [6.271, 8.324, 8.965], [0.042, 12.426, 10.178], [4.165, 12.464, 10.251], [4.123, 4.226, 10.328], [8.289, 4.26, 10.388], [4.167, 8.232, 10.479], [0.037, 8.276, 10.457], [0.226, 2.018, 11.67], [3.913, 2.109, 11.8], [0.058, 10.464, 11.812], [4.195, 10.446, 11.82], [0.072, 6.268, 12.106], [4.288, 6.211, 12.184], [6.275, 1.428, 12.663], [2.193, 6.224, 12.872], [6.361, 6.115, 12.878], [2.057, 1.618, 12.878], [3.859, 4.104, 12.97], [2.133, 11.342, 13.103], [6.303, 10.823, 13.275], [1.254, 3.99, 13.546], [0.114, 6.368, 14.475], [2.162, 8.3, 14.228], [4.27, 6.472, 14.423], [6.381, 8.066, 14.38], [4.073, 1.942, 14.631], [0.122, 1.656, 14.727], [6.308, 0.271, 14.981], [2.17, 0.223, 15.182], [6.295, 5.022, 15.258], [4.257, 11.477, 15.579], [0.066, 11.397, 15.59], [2.302, 5.49, 15.711], [6.326, 10.061, 16.064], [2.18, 10.087, 16.129], [0.136, 3.892, 16.142], [4.261, 3.853, 16.386], [0.119, 8.424, 16.41], [2.164, 2.268, 16.805], [4.234, 8.43, 16.384], [6.329, 2.246, 16.671], [0.028, 5.921, 17.749], [2.159, 12.122, 17.796], [4.363, 5.95, 17.828], [6.352, 12.123, 17.751], [2.184, 4.396, 18.116], [4.262, 10.494, 18.03], [6.361, 4.33, 18.071], [0.081, 10.487, 18.075], [4.265, 3.108, 18.946], [6.344, 9.12, 18.642], [0.091, 3.11, 18.906], [2.18, 9.128, 18.668], [0.084, 7.894, 19.43], [2.165, 1.73, 19.53], [4.272, 7.865, 19.465], [6.362, 1.731, 19.474], [2.159, 6.267, 19.904], [4.268, 0.109, 19.701], [6.39, 6.241, 19.946], [0.077, 0.074, 19.752]]}}], "run_times": ["structure search with the learned potential PET-MAD, 4 runs (137 to 183 atoms): 821 to 1,375 s each on 16 vCPUs (AMD EPYC).", "r²SCAN relaxation in our DFT code, 2 runs (137 to 179 atoms): 165 to 241 s each on 16 vCPUs (AMD EPYC).", "r²SCAN single point in our DFT code (137 atoms): 806 s on 16 vCPUs (AMD EPYC).", "r²SCAN single point in our DFT code (179 atoms): 107 s on 60 vCPUs (AMD EPYC)."]}